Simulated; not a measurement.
{"kind": "a ferroelectric domain wall's energy and its barrier to moving", "material": "AlN", "phase": "wurtzite (P6₃mc), whose non-polar parent has flat hexagonal layers. That phase is assumed, and needn't be the stable one, nor switch in practice", "condition": "a bulk crystal strained across its polar axis, by +4% in both directions, with c relaxed, as in a film", "wall": "180° wall on (10-10), the zigzag inversion boundary IDB*", "method": "Plane-wave PAW DFT at 0 K, with no applied field and no zero-point energy, in our DFT code, whose builds are named with the runs below. The main method is r²SCAN+rVV10, on whose forces the structures were relaxed. The periodic cell has 36 sites and two walls, and is 25 Å long. Its first two vectors are the single domain's, and its third was free, under that domain's own stress, so that the energies are enthalpies. The two domains were joined at a plane and relaxed, from 3 starts. The learned potential PET-MAD then relaxed 15 shaken or shifted copies of one wall, and found no other low form that passed our tests. The step is a climbing elastic band of 7 images, on which one wall moves by 2.80 Å to its next like place, everywhere at once. PET-MAD relaxed 4 starting paths, and DFT 2 of them, with steps that the potential proposed. All that was done again in r²SCAN and PBEsol, each from its own relaxed crystal. The values in LDA and HSE06 are single points on the main method's structures, stretched to each one's own lattice, which tend to agree better than separate relaxations would. Our DFT code's energies are on a 4×6×1 k-mesh through Γ, where the relaxations had it shifted, at a cutoff of 540 eV (510 in HSE06). Its search for lower electronic states was on for each of those points, which were closed shells, without spin. A real wall moves far more easily, by small nuclei and with the help of heat.", "numerical_checks": "In a few early wurtzites and PbTiO₃, VASP's wall energies and barriers on the same structures lay within 3% of these. In 19 walls a search three times as wide changed no energy by over 0.1%, and lowered no barrier by over 3.4 mJ/m² (7%). In short cells of 17 wurtzites and PbTiO₃ the RPA's wall energies lay 3 to 14% over r²SCAN's, and its barriers within 9%. In AgI, CuI and CuBr its energies were 25 to 290% higher, and its barriers up to 41%. In nine fluorites its energies lay within 3%, but for the Pbca wall's, which were about 10 mJ/m² (35 to 71%) lower, and its barriers were up to 54% higher. In longer cells GaN's values moved by under 1%, and the energy and barrier of PbTiO₃'s 90° wall by 1.5 and 11%.", "series": ["The 180° wall on (10-10), the zigzag inversion boundary IDB*, in bulk AlN that is strained across its polar axis, changing the biaxial strain"], "lab_check": "No measured barrier or binding energy was found, nor any directly measured wall energy, so those are unchecked. The main method met five of six marks on walls' structure and gap, which were set beforehand. At GaN's (10-10) wall one domain's Ga layers lie 7.5 pm along c from the other's N layers, against a measured 8 ± 1 (7% less), and the wall expands by 4.7 pm, against 0 ± 4, which is the miss (1.7% of the planes' spacing; Labat et al., doi:10.1021/acsnano.5b03857). That plane is lower than (11-20), as is seen. The gap there is unchanged within 0.4%, where luminescence suggests a fall of 0.55% (arXiv:1607.04036). That met its mark only barely, so small changes of a gap shouldn't be trusted. In GaN with 31% Sc, the steps between facing columns are 2% larger for the metals, and 15% smaller for N, than those imaged in a film that its authors modelled at that share (arXiv:2312.08645).", "wall_energy_mJ_per_m2": {"r²SCAN+rVV10": 208.1, "r²SCAN": 200.0, "PBEsol": 201.0, "LDA": 211.6, "HSE06": 202.3}, "barrier_to_one_step_mJ_per_m2": {"r²SCAN+rVV10": 342.2, "r²SCAN": 346.9, "PBEsol": 300.8, "LDA": 314.0, "HSE06": 337.1}, "frame": "The wall lies in the xy plane, with the domain A above it and B below, and a step moves it upwards, so that B grows. From the non-polar parent, A's cations are shifted against its anions towards +x, and B's towards −x, and at a 90° wall both towards +z as well. A row is a line of atoms along x.", "in_r²SCAN+rVV10": {"single_domain": {"lattice_Å": {"a": 3.228, "c": 4.846}, "tensile_stress_GPa": {"a": 16.4, "c": 0.0}, "change_of_polarisation_as_the_wall_passes_by_Berry_phases_µC_per_cm2": 232.2}, "expansion_across_the_wall_pm": 4, "offset_of_A's_cation_lattice_from_B's_along_x_and_y_pm": [62, 0], "rows_across_the_wall": {"columns": "element, height above the wall (Å), shift along x (Å) from the middle of its three anions in the basal plane and the two along c", "rows": ["Al -4.7 -0.516", "Al -3.7 -0.519", "Al -1.9 -0.514", "Al -0.9 -0.416", "Al 0.9 0.416", "Al 1.9 0.514", "Al 3.7 0.520", "Al 4.7 0.516", "Al 6.5 0.517"]}, "bonds_and_charges": {"about": "An ion's neighbours are the counter-ions within 1.27 times the mean of its three shortest bonds.", "in_a_domain": {"Al": {"ions_by_number_of_neighbours": {"4": 2}, "shortest_mean_longest_bond_Å": [1.906, 1.927, 1.934], "least_and_most_Bader_charge": [2.5, 2.5]}, "N": {"least_and_most_Bader_charge": [-2.5, -2.5]}}, "within_2.9_Å_of_the_wall": {"Al": {"ions_by_number_of_neighbours": {"4": 4}, "shortest_mean_longest_bond_Å": [1.902, 1.925, 1.94], "least_and_most_Bader_charge": [2.49, 2.5]}, "N": {"least_and_most_Bader_charge": [-2.5, -2.49]}}, "the_same_at_the_top_of_the_step": {"Al": {"ions_by_number_of_neighbours": {"4": 5}, "shortest_mean_longest_bond_Å": [1.894, 1.939, 2.31], "least_and_most_Bader_charge": [2.49, 2.5]}, "N": {"least_and_most_Bader_charge": [-2.5, -2.48]}}}, "step": {"wall's_area_in_the_cell_Å2": 15.6, "images'_energies_meV": [0, 1, 51, 221, 334, 278, 334, 179, 0], "share_of_the_step's_dipole_by_formal_charges": [0.0, 0.0, 0.06, 0.17, 0.33, 0.51, 0.67, 0.85, 1.0], "furthest_move": "Al, by 0.59 Å", "order": "The cell's 2 moving rows go one after another."}}, "in_r²SCAN": {"lattice_Å": {"a": 3.231, "c": 4.855}, "tensile_stress_GPa": {"a": 16.4, "c": 0.0}, "change_of_polarisation_as_the_wall_passes_by_Berry_phases_µC_per_cm2": 232.7}, "in_PBEsol": {"lattice_Å": {"a": 3.237, "c": 4.843}, "tensile_stress_GPa": {"a": 15.1, "c": 0.0}, "change_of_polarisation_as_the_wall_passes_by_Berry_phases_µC_per_cm2": 227.6}, "band_edges": {"about": "On the k-mesh, with the potentials lined up in the middles of the domains.", "r²SCAN+rVV10": {"gap_of_a_single_domain_eV": 4.057, "gap_of_the_cell_with_walls_eV": 3.963, "shifts_of_its_valence_and_conduction_edges_eV": [0.06, -0.03]}, "HSE06": {"gap_of_a_single_domain_eV": 4.79, "gap_of_the_cell_with_walls_eV": 4.695, "shifts_of_its_valence_and_conduction_edges_eV": [0.06, -0.03]}}, "structure_in_r²SCAN+rVV10": {"about": "The atoms within 5.5 Å of the plane where the domains were joined, in Å.", "cell": [[4.846, 0.0, 0.0], [0.0, 3.228, 0.0], [0.0, 1.614, 25.23]], "atoms": ["Al -0.235 1.614 -4.669", "N 2.704 1.614 -4.672", "Al 2.186 0.000 -3.745", "N 0.281 0.000 -3.739", "Al -0.236 0.000 -1.869", "N 2.708 0.000 -1.879", "Al 2.205 1.614 -0.966", "N 0.270 1.614 -0.959", "Al 0.369 1.614 0.977", "N 2.304 1.614 0.969", "Al 2.811 3.228 1.880", "N -0.133 3.228 1.890", "Al 0.389 3.228 3.755", "N 2.293 3.228 3.750", "Al 2.809 1.614 4.681", "N -0.130 1.614 4.683"]}, "run_times": ["r²SCAN+rVV10 relaxation of the unit cell in our DFT code, with starts or steps proposed by the learned potential PET-MAD, and its Berry phases, 2 runs (4 atoms): 26 to 50 s each on 8 vCPUs (AMD EPYC).", "r²SCAN+rVV10 relaxations and elastic bands of a clean wall in our DFT code, with starts or steps proposed by the learned potential PET-MAD (36 atoms): 492 s on 8 vCPUs (AMD EPYC).", "r²SCAN+rVV10 single points in our DFT code, with a search for lower electronic states (36 atoms): 27 s on 8 vCPUs (AMD EPYC).", "LDA relaxation of the unit cell in our DFT code, with starts or steps proposed by the learned potential PET-MAD, and its Berry phases, 2 runs (4 atoms): 17 to 19 s each on 8 vCPUs (AMD EPYC).", "LDA single points in our DFT code, with a search for lower electronic states (36 atoms): 16 s on 8 vCPUs (AMD EPYC).", "HSE06 relaxation of the unit cell in our DFT code, with starts or steps proposed by the learned potential PET-MAD, 2 runs (4 atoms): 19 to 23 s each on 8 vCPUs (AMD EPYC).", "HSE06 single points in our DFT code, with a search for lower electronic states (36 atoms): 16 s on one H100.", "r²SCAN relaxation of the unit cell in our DFT code, with starts or steps proposed by the learned potential PET-MAD, and its Berry phases, 2 runs (4 atoms): 22 to 28 s each on 8 vCPUs (AMD EPYC).", "r²SCAN relaxations and elastic bands of a clean wall in our DFT code, with starts or steps proposed by the learned potential PET-MAD (36 atoms): 296 s on 8 vCPUs (AMD EPYC).", "r²SCAN single points in our DFT code, with a search for lower electronic states (36 atoms): 20 s on 8 vCPUs (AMD EPYC).", "PBEsol relaxation of the unit cell in our DFT code, with starts or steps proposed by the learned potential PET-MAD, and its Berry phases, 2 runs (4 atoms): 20 to 32 s each on 8 vCPUs (AMD EPYC).", "PBEsol relaxations and elastic bands of a clean wall in our DFT code, with starts or steps proposed by the learned potential PET-MAD (36 atoms): 166 s on 8 vCPUs (AMD EPYC).", "PBEsol single points in our DFT code, with a search for lower electronic states (36 atoms): 15 s on 8 vCPUs (AMD EPYC)."]}